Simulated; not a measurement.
{"formula": "Hf4FeCo", "space_group": "I422", "property": "relaxed structure and formation energy", "method": {"name": "r²SCAN", "program": "dft", "known_error": "On magnetic metals in our tests, it missed measured formation enthalpies by 0.08 eV per atom and volumes by 2% on average. Its competing phases and elements may have used any of our builds. Put on one zero, their energies agreed within 0.13 meV per atom in nine of ten, but about one magnetic run in fifty ended in another state."}, "notes": ["A learned potential took the relaxation's first steps, and DFT finished it. No distortion of lower symmetry was looked for, except any that an order of spins or orbitals brings, so the crystal may be unstable against one.", "The values with spin–orbit coupling rest on a further run, with no atom moved and the spins started along c. All the others leave it out.", "The hull is built from a list of measured and predicted phases of these elements, in the same method. Most of those were relaxed by a learned potential and then loosely by DFT, which in a few left the potential's cell as it was.", "In our tests the cohesive energies of 22 transition metals missed by 0.4 eV per atom on average, and a compound carries its elements' errors in proportion.", "The states at the Fermi level are averaged over about 0.1 eV.", "The formation energy is relative to hcp Hf, ferromagnetic bcc Fe and ferromagnetic fcc Co (lower in r²SCAN than its usual form).", "Our list of phases has no other structure of this formula, so none was compared.", "r²SCAN puts the magnetic metals Cr, Fe and Co too low in energy beside many of their compounds, so one that has been made can seem unstable, most of all where that element is among its competing phases. In our tests, the formation energies of CoSb, Co₂P, Zr₂Co, HfCo₂, FeGe, FeSi and Cr₃Si lay about 0.1 to 0.2 eV per atom above measured ones, but those of Pt's alloys with Cr or Fe (CrPt₃, FePt, FePt₃ and Fe₃Pt) lay about as far below.", "r²SCAN can give a metal moments that are too large, or that the real one lacks, and can choose the wrong order."], "caution": "Some of these results are doubtful; see the notes after them.", "values": {"formation_energy_eV_per_atom": -0.114, "energy_above_hull_meV_per_atom": 88, "cohesive_energy_eV_per_atom": 5.92, "band_gap_eV": 0.0, "states_at_fermi_level_per_eV_per_atom": 0.74, "unenhanced_sommerfeld_coefficient_mJ_per_K2_per_mol_of_atoms": 1.74, "density_g_per_cm3": 12.76, "volume_Å3_per_atom": 17.98, "magnetic_order": "antiferromagnetic", "kind_of_order_is_decided_in_this_method": true, "net_moment_μB_per_formula_unit": 0.0, "formation_energy_with_spin_orbit_eV_per_atom": -0.122, "band_gap_with_spin_orbit_eV": 0.0, "states_at_fermi_level_with_spin_orbit_per_eV_per_atom": 0.75, "dimensions_of_bonding": 3, "is_polar": false, "nearest_neighbours_Å": {"Hf–Co": 2.68, "Hf–Fe": 2.68}, "neighbours": {"Hf": "2 Fe at 2.68 Å, 2 Co at 2.68 Å and 11 Hf at 3.08 to 3.56 Å", "Fe": "8 Hf at 2.68 Å and 2 Co at 2.80 Å", "Co": "8 Hf at 2.68 Å and 2 Fe at 2.80 Å"}, "lowest_mixture_of_other_formulas": [{"formula": "Hf", "share_of_atoms": 0.417}, {"formula": "HfCo", "space_group": "Pm-3m", "share_of_atoms": 0.333, "formation_energy_eV_per_atom": -0.412, "structure_is_from": "the Materials Project"}, {"formula": "HfFe2", "space_group": "Fd-3m", "share_of_atoms": 0.25, "formation_energy_eV_per_atom": -0.256, "structure_is_from": "the Materials Project"}], "energy_above_that_mixture_meV_per_atom": 88}, "structure": {"cell": {"a": 6.206, "c": 5.601}, "sites": [["Hf", "8j", 0.3228, 0.8228, 0.25], ["Fe", "2a", 0, 0, 0], ["Co", "2b", 0, 0, 0.5]], "relaxed_in": "r²SCAN", "before_relaxation": {"source": "a calculated one from the Alexandria database", "space_group": "I422", "cell": {"a": 6.216, "c": 5.62}, "sites": [["Hf", "8j", 0.3216, 0.8216, 0.25], ["Fe", "2a", 0, 0, 0], ["Co", "2b", 0, 0, 0.5]]}}, "notes_on_the_results": {"notes": ["The relaxed crystal is itself among the listed phases, one from Alexandria.", "In its magnetic order, a distortion strains the crystal by up to 0.3%, which is averaged out in the structure that is given."]}, "run_times": {"relaxation_and_ground_state": ["The learned potential PET-OMat, first guess at the structure, which DFT may not use (6 atoms): 10 s on 4 vCPUs (AMD EPYC).", "r²SCAN single point, 3 runs (6 atoms, spin-polarised): from 1.9 min (5×5×5 k-mesh) to 4.1 min (360 k-points, light settings) on 4 vCPUs (AMD EPYC), summing to 10 min.", "r²SCAN relaxation, 4 runs (spin-polarised): from 19 s (6 atoms, 7×7×7 k-mesh, 5 steps) to 65 s (12 atoms, 144 k-points, 7 steps) on 16 vCPUs (AMD EPYC), summing to 2.7 min.", "r²SCAN single point, 10 runs: from 13 s (6 atoms, 8×8×8 k-mesh, light settings) to 82 s (12 atoms, 256 k-points, spin-polarised, light settings) on 4 vCPUs (AMD EPYC), summing to 8.0 min.", "r²SCAN single point, 7 runs (spin-polarised): from 39 s (12 atoms, 384 k-points) to 1.9 min (12 atoms, 256 k-points, light settings) on 16 vCPUs (AMD EPYC), summing to 8.1 min.", "r²SCAN single point with band energies (12 atoms, 384 k-points, bands at 193 k-points, spin-polarised): 1.8 min on 16 vCPUs (AMD EPYC).", "r²SCAN single point with density of states (12 atoms, 108 k-points, 864-point k-mesh for the density of states, spin-polarised): 43 s on 16 vCPUs (AMD EPYC).", "r²SCAN+SOC single point with density of states (12 atoms, 108 k-points, 864-point k-mesh for the density of states): 1.9 min on 16 vCPUs (AMD EPYC).", "Together these used 5.3 vCPU-hours."]}}